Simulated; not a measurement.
{"formula": "CsRbPtTe2", "space_group": "Imm2", "property": "refractive index and optical absorption", "method": {"name": "r²SCAN+rVV10 by independent particles, moved to HSE06's gap, without excitons, local fields, phonons or spin–orbit coupling", "program": "dft", "known_error": "In our tests on 54 crystals with direct gaps over 1.2 eV, it missed the refractive index measured below the gap by 3% on average, while Abbe numbers were about a quarter too high, and absorption near the edge was often only half the measured."}, "notes": ["If p, d or f levels of Pt and Te form a band edge, spin–orbit coupling mixes them, which can brighten a weak or forbidden transition, though not one that parity forbids, and can shrink the spread between polarisations.", "The onsets share the error of HSE06's gap. In our tests on nine compounds of Pd, Pt or Ir without moments, none an oxide, fluoride or chloride, HSE06 missed the measured gap by 0.3 eV on average, either way.", "Coordinates of k are in the reciprocal axes of the conventional cell.", "The remaining notes are on the crystal's structure and ground state.", "Without spin–orbit coupling, a narrow gap in r²SCAN+rVV10 of a compound of Sb, Te, Hg or Tl can be too wide as well as too narrow."], "caution": "Some of these results are doubtful; see the notes after them.", "structure": {"cell": {"a": 4.017, "b": 8.224, "c": 10.917}, "sites": [["Cs", "2a", 0, 0, 0], ["Rb", "2a", 0, 0, 0.4021], ["Pt", "2b", 0, 0.5, 0.1982], ["Te", "4d", 0, 0.2112, 0.698]], "relaxed_in": "r²SCAN+rVV10", "starting_structure": "a calculated one from the Open Quantum Materials Database"}, "values": {"refractive_index_at_long_wavelengths": 2.51, "electronic_permittivity": 6.32, "refractive_index_at_589_nm": 2.87, "refractive_index_at_589_nm_by_polarisation": {"along a": 3.41, "along b": 2.83, "along c": 2.24}, "birefringence_at_long_wavelengths": 0.738, "birefringence_at_589_nm": 1.172, "abbe_number": null, "onset_of_direct_absorption_at_1_per_μm_eV": 2.41, "onset_above_band_gap_eV": 0.69, "onset_of_direct_absorption_at_10_per_μm_eV": 2.81, "direct_absorption_at_589_nm_per_μm": 0, "efficiency_of_an_ideal_solar_cell_0.5_μm_thick_by_direct_absorption_percent": 9.2}, "ground_state": {"method": "r²SCAN+rVV10", "program": "dft", "energy_above_hull_meV_per_atom": 7, "magnetic_order": "none"}, "notes_on_the_results": {"notes": ["Every transition is moved up by 0.64 eV, which makes the least direct gap 2.35 eV, as in HSE06. The band gap in HSE06 is 1.71 eV, and without phonons nothing is absorbed between the two.", "The transition across r²SCAN+rVV10's least direct gap, at a point near k = (0.23, 0.5, 0.07), is weak: its Kane energy 2|p|²/m is 0.03 eV, as a mean over polarisations (0.01 along a, 0.06 along b and 0.00 along c). The first transition at that point whose mean Kane energy is 1 eV or more lies 0.81 eV higher.", "Some polarisation reaches 1 per μm at 2.38 eV, and at 2.50 eV all of them do, a spread of 0.13 eV. By axis, it is first reached at 2.44 eV along a, 2.38 eV along b and 2.50 eV along c.", "Up to 9 eV, the mean ε₂, smoothed by 0.1 eV, has peaks of 9.8 at 3.2 eV and 8.4 at 5.4 eV.", "The mean index rises by 0.4833 from 656 to 486 nm, for an Abbe number of 3.9, which doesn't count, since the crystal absorbs at or near those wavelengths.", "Sunlight (AM1.5G) offers 22.1 mA/cm² above the band gap of 1.71 eV, of which a film 500 nm thick on a mirror, with no reflection at its front, absorbs 7.2 by direct transitions. With only the radiative loss of a perfect absorber with that gap, a film's efficiency would be 9.2%. With so indirect a gap a real film also absorbs with a phonon's help, as silicon does, and could be far more efficient.", "Spin–orbit coupling, which is left out, narrows the least direct gap by 0.16 eV, and may move the onsets by as much."]}, "run_times": {"this_property": ["HSE06 single point with band energies (5 atoms, 128 k-points, bands at 4 k-points): 49 s on 16 vCPUs (Intel Xeon).", "r²SCAN+rVV10 single point with independent-particle optics (5 atoms, 96 k-points, 48-point k-mesh for the optics, 71 bands, k·p interpolation between the k-points): 80 s on 4 vCPUs (Intel Xeon).", "r²SCAN+rVV10 single point with independent-particle optics (5 atoms, 96 k-points, 1 k-point for the optics, 16 empty bands): 49 s on 4 vCPUs (Intel Xeon).", "Together these used 22 vCPU-minutes."]}}